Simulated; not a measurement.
{"formula": "Mg2Ge", "space_group": "Fm-3m", "property": "orbital make-up of the electronic states", "method": {"name": "r²SCAN, with Löwdin's projections of the states", "program": "our DFT code", "known_error": "In our tests on 61 crystals, our DFT code and VASP agreed within 0.05 eV on a centre and 1 point on a share nine times in ten, but another choice of orbitals often changes a share by 10 to 60% of itself, and typically moves a centre by 0.1 eV, or by 0.3 for an early metal's d and 0.7 for a metal's p."}, "notes": ["Our DFT code projects the states on free atoms' orbitals, made orthogonal by Löwdin's method, and our own script averages over energy, so counts and shares are approximate.", "A shell's centre is the mean energy of the middle 80% of its filled states, over all its element's atoms, and its marks are the means around their 10% and 90% points. Its count includes its share of the bonds, so a formally empty shell has one too.", "Energies are from the valence-band top, and states are counted down to −17 eV. A shell may have gaps between its marks, so its centre is a mean and needn't be a level. Weight in a distant band can pull a mark far out, and the centre too.", "The shares of the highest filled and the lowest empty state are means over any states that are degenerate with them. Those within 0.3 eV can differ, since a flatter band nearby can outweigh that state."], "caution": "Some of these results are doubtful; see the notes after them.", "values": {"filled_shells": {"Ge 4s": {"electrons_per_atom": 1.7, "centre_eV": -8.6, "lower_mark_eV": -9.4, "upper_mark_eV": -5.2}, "Ge 4p": {"electrons_per_atom": 4.7, "centre_eV": -2.32, "lower_mark_eV": -4.3, "upper_mark_eV": -0.8}}, "shares_within_0.3_eV_of_the_valence_band_top_percent": {"Ge 4p": 94, "the rest": 5}, "shares_within_0.3_eV_of_the_conduction_band_bottom_percent": {"Ge 4s": 1, "Ge 4p": 1, "the rest": 98}, "shares_of_the_highest_filled_state_percent": {"Ge 4p": 97, "the rest": 3}, "shares_of_the_lowest_empty_state_percent": {"Ge 4s": 1, "the rest": 99}}, "structure": {"cell": {"a": 6.367}, "sites": [["Mg", "8c", 0.25, 0.25, 0.25], ["Ge", "4a", 0, 0, 0]], "relaxed_in": "r²SCAN", "starting_structure": "a measured one from the Crystallography Open Database"}, "ground_state": {"method": "r²SCAN", "program": "our DFT code", "energy_above_hull_meV_per_atom": 0, "magnetic_order": "none"}, "notes_on_the_results": {"notes": ["The rest of the states lies in shells that aren't named, such as most elements' outer s, or in no orbital, as between the atoms. At the conduction-band bottom it is so large that the named shells are a poor description. Most metals' empty p shells aren't projected on, so their neighbours' counts and shares take in part of that weight.", "The remaining notes are on the crystal's structure and ground state.", "In r²SCAN, a gap as narrow as this crystal's is often half the real one, or less."]}, "run_times": {"this_property": ["Our DFT code, r²SCAN single point with density of states (3 atoms, 8×8×8 k-mesh, 15×15×15 k-mesh for the density of states): 5 s on 4 vCPUs (Intel Xeon)."]}}